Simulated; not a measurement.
{"formula": "KTl3Mn2Cl9", "space_group": "P-3m1", "property": "electric field gradients and quadrupole couplings", "method": {"name": "r²SCAN+U+rVV10 (U = 1.7 eV on Mn)", "program": "dft", "known_error": "In our tests on 74 crystals, none a known magnet or with a U, 83 quadrupole couplings lay typically 10% from the measured ones, but small ones can be far off, and in four salts with nearly degenerate d orbitals Fe's Mössbauer splittings were mostly 1.6 to 3 times too large."}, "notes": ["The gradients are for atoms at rest. Vzz is the tensor's principal value of largest size. A coupling is the size of eQVzz/h, for the isotope's tabulated quadrupole moment Q (Stone, IAEA, INDC(NDS)-0833, 2021). A site's number counts its element's sites in the structure's order.", "Spin–orbit coupling is left out, which can move the gradients at and beside Tl. In our tests it moved some heavy elements' by next to nothing, and Bi's in Bi₂Se₃ by over half.", "We haven't compared a gradient at Tl1 and Tl2 with measurement, so the known error doesn't cover it.", "The gradients are those of the magnetic state, whose order, uneven filling of the orbitals or slight distortion can give a site a gradient or an asymmetry that the structure's symmetry forbids. Where it makes a site's atoms differ, the largest is given. An NQR line leaves out the hyperfine field of that order, which would split it.", "The remaining notes are on the crystal's structure and ground state.", "r²SCAN+U+rVV10 can choose the wrong magnetic order, or give one to a crystal that really has none."], "caution": "The crystal's structure or ground state is in some doubt; see the notes after the results.", "structure": {"cell": {"a": 6.98, "c": 10.045}, "sites": [["K", "1a", 0, 0, 0], ["Tl", "1b", 0, 0, 0.5], ["Tl", "2d", "1/3", "2/3", 0.2424], ["Mn", "2d", "1/3", "2/3", 0.655], ["Cl", "3f", 0.5, 0, 0.5], ["Cl", "6i", 0.1668, 0.8332, 0.7779]], "relaxed_in": "r²SCAN+U+rVV10 (U = 1.7 eV on Mn)", "starting_structure": "a calculated one from the Alexandria database"}, "values": {"sites": {"K": {"Vzz_1e21_V_per_m2": -2.2, "asymmetry": 0.0, "isotope": "39K", "quadrupole_coupling_size_MHz": 3.21, "highest_NQR_line_MHz": 1.6}, "Tl1": {"Vzz_1e21_V_per_m2": -3.4, "asymmetry": 0.0}, "Tl2": {"Vzz_1e21_V_per_m2": 2.99, "asymmetry": 0.0}, "Mn": {"Vzz_1e21_V_per_m2": 1.22, "asymmetry": 0.0, "isotope": "55Mn", "quadrupole_coupling_size_MHz": 9.72, "highest_NQR_line_MHz": 2.92}, "Cl1": {"Vzz_1e21_V_per_m2": 12.7, "asymmetry": 0.24, "Vzz_axis": "towards a neighbouring Mn", "isotope": "35Cl", "quadrupole_coupling_size_MHz": 25.2, "highest_NQR_line_MHz": 12.7}, "Cl2": {"Vzz_1e21_V_per_m2": 8.67, "asymmetry": 0.22, "Vzz_axis": "towards a neighbouring Mn", "isotope": "35Cl", "quadrupole_coupling_size_MHz": 17.1, "highest_NQR_line_MHz": 8.63}}}, "ground_state": {"method": "r²SCAN+U+rVV10", "program": "dft", "energy_above_hull_meV_per_atom": 79, "magnetic_order": "ferromagnetic", "kind_of_order_is_decided_in_this_method": false}, "notes_on_the_results": {"notes": ["By Löwdin's projections, Cl1's p orbital along the axis of Vzz holds 1.75 electrons, and the two across it 1.88 each on average; Cl2's p orbital along the axis of Vzz holds 1.78 electrons, and the two across it 1.90 each on average. These counts move charge from anions to cations, so they compare only between sites with like neighbours, and to about 0.03 electron. In our tests an imbalance of under 0.2 electron followed the gradient poorly.", "At K, Tl1, Tl2 and Mn, a coarser mesh of k-points may change the gradient by up to a quarter, or by 0.04 × 10²¹ V/m² where it is small.", "The remaining notes are on the crystal's structure and ground state.", "The magnetic order is undecided, since the lowest states are too close to rank with confidence.", "The electrons with a U may settle in several states, and this is the lowest that a search found in this cell.", "The ground state's Fermi level lies about 0.2 eV below a gap of about 2.9 eV, with 1 hole between them for every 15 atoms.", "The crystal comes out as a metal with its U, which suits insulators: a U favours moments, and an order of charges or orbitals that would open a gap can be missed."]}, "run_times": {"this_property": ["r²SCAN+U+rVV10 single point with electric field gradients, 2 runs (15 atoms, spin-polarised): 53 s (240 k-points) and 60 s (486 k-points) on 16 vCPUs (Intel Xeon).", "r²SCAN+U+rVV10 single point (15 atoms, 288 k-points, spin-polarised): 70 s on 16 vCPUs (Intel Xeon).", "Together these used 49 vCPU-minutes."]}}